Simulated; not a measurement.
{"step": "Al(Me-amd)(CH3)2* → Al(CH3)2* + Me-amd*", "abbreviations": {"Me-amd": "N,N'-dimethylacetamidinate, C4H9N2"}, "face": "Co(0001)", "about": "Part of a network of reactions for the thermal atomic layer deposition of Co on itself. The slab was cut from the crystal at rev-vdW-DF2's lattice (a = 2.478, c = 4.003 Å), and is 6.0 Å thick, with its lowest 50% of atoms held. It's a magnet in rev-vdW-DF2, with up to 1.7 μB on an atom, and the learned potentials that proposed its structures take no spin. In rev-vdW-DF2's tests of this slab with Cl, CO and an adatom, a finer k-mesh than the energies' moved an energy of adsorption by up to 0.02 eV (1.2%), a wider cell (where the site was the same) by 0.01 eV (0.7%), and more held layers by 0.02 eV (0.9%), where the percentages are of those energies' mean size. r²SCAN+rVV10 makes the clean slab a stronger magnet than rev-vdW-DF2 does (1.80 μB an atom against 1.67), and can stand apart on it: counted from CH₄ and H₂, it puts a C atom 0.67 eV higher, against at most 0.13 on the pure metals without spin.", "method": "Plane-wave PAW DFT in our DFT code. rev-vdW-DF2 made the structures and vibrations, from starts that learned potentials proposed, and r²SCAN+rVV10, optB88-vdW and RPBE are single points on those structures. optB88-vdW is close kin to rev-vdW-DF2, so their agreement shows little, and RPBE has no dispersion, so it binds large fragments too weakly. A star marks what is adsorbed. Each fragment is alone in its cell on a clean face, where a film that grows is crowded and rough. Energies are electronic, with no zero-point energy unless they say so. The slab is Co64, with its lowest 32 atoms held, in a cell of 0.85 nm² by 22.5 Å, with a dipole correction. Its k-mesh is 2×2 shifted for structures and 3×3 shifted for energies, which are extrapolated from a Gaussian smearing of 0.2 eV. Each energy had a search for lower electronic states. rev-vdW-DF2's also tested for a magnet, and the other methods have spin only where it found one. Wavenumbers are with the slab held still, so by the reduced mass the stretch of a bond to one of its atoms is too low, by up to about half where that atom is much the lighter. Reactants and products are each at their lowest found, and apart, from runs that aren't among those timed here. Free molecules and solids were relaxed in rev-vdW-DF2 too, in cells and meshes of their own, and each method has one cutoff for them and the slab. Atoms count as bonded within 1.22 times the sum of their covalent radii plus 0.1 Å, and hollows of different stacking aren't told apart.", "search": "The learned potential PET-MAD began 32 scans, and refined the lowest, which it also tried at 24 other places. Another learned potential climbed from 32 copies of the lowest tops. DFT tried 2 of the lowest paths, and a lower one may exist. Moves between sites and conformers are taken to be faster than the step. One calculator jumped between all these structures, which is the likely cause of any warning on its trajectory's energy.", "known_errors": ["Against 15 barriers of small molecules on Ru, Rh, Ir and NiAl, derived from measurements (three are those of functionals that match molecular beams, one of them RPBE), the mean absolute error was 0.41 eV (46% of the mean size) in rev-vdW-DF2, 0.50 (55%) in r²SCAN+rVV10, 0.35 (39%) in optB88-vdW and 0.16 (18%) in RPBE. On average rev-vdW-DF2 put the 7 from the gas 0.56 eV (77%) too low, the 5 splittings on the surface 0.29 eV (31%) too low and the 3 recombinations 0.28 eV (22%) too high. In rev-vdW-DF2, 29 differences between them of over 0.2 eV (0.87 on average) were 58% off, and 86% had the right sign. So rev-vdW-DF2 missed our pass mark (0.2 eV and 25%, with differences under 50% off and 85% right in sign). RPBE met it. Trends between faces are barely tested. No measured case had a halogen, a precursor or a large ligand, or was on Mo or a silicide.", "In all 26 whole reactions that were checked against tabulated enthalpies (of metal halides, carbonyls and RuO₄), all four methods put the way from the gaseous precursor to the film too far uphill, by a mean 1.6 to 1.9 eV a molecule (47% to 57% of the mean size). Their spread doesn't show this error, and how it's shared among the steps is unknown.", "A random 162 steps were searched again on PET-MAD alone, about three times as hard and from another seed. In rev-vdW-DF2 its top was over 0.1 eV lower (about 14% of a typical barrier) in 24, and that much higher in 11. Only 10 of the lower ones were converged saddles that lead to the products, and those were at most 0.5 eV lower.", "As a test of the program alone, VASP made r²SCAN+rVV10 single points on the same structures for 1099 steps of smaller fragments without spin. Its barriers differed from our DFT code's by a mean 0.004 eV (0.6% of their mean size), and by at most 0.03."], "outcome": "The top is a saddle that was converged on DFT's forces, with a negative curvature along its mode. DFT relaxations from its two sides gave the structures before and after it. Those could stop at 0.05 eV/Å, so either may be a shelf and no true minimum.", "top_above_the_reactants_eV": {"rev-vdW-DF2": 0.29, "r²SCAN+rVV10": 0.27, "optB88-vdW": 0.32, "RPBE": 0.35, "range": "0.08 eV, 26% of their mean size (0.05 eV without RPBE)"}, "top_above_the_free_molecule_eV": {"rev-vdW-DF2": -1.38, "r²SCAN+rVV10": -1.62, "optB88-vdW": -1.42, "RPBE": 0.86, "range": "2.48 eV, 188% of their mean size (0.24 eV without RPBE)", "signs": "differ, but only by RPBE's"}, "reaction_energy_eV": {"rev-vdW-DF2": 0.31, "r²SCAN+rVV10": 0.24, "optB88-vdW": 0.43, "RPBE": 0.2, "range": "0.23 eV, 78% of their mean size (0.19 eV without RPBE)", "signs": "agree"}, "rates": {"about": "By transition-state theory, at kT/h over the highest in free energy of the top and the two sides, with no tunnelling, diffusion or count of equivalent paths. Where two fragments meet, a constant is per site, and is to be multiplied by both coverages. The adsorbate's atoms vibrate harmonically on a rigid slab, with imaginary modes and those under 50 cm⁻¹ raised to that, which understates the entropy of what is loosely bound.", "°C": [200, 300, 400], "forward": {"rev-vdW-DF2_zero_point_change_to_the_top_eV": -0.04, "rev-vdW-DF2_prefactor_over_the_top_at_300_°C_per_s": "1.2e+13", "log10_rate_constant_per_s": {"rev-vdW-DF2": [10.4, 10.9, 11.3], "r²SCAN+rVV10": [10.5, 11.0, 11.3], "optB88-vdW": [10.0, 10.6, 11.0], "RPBE": [9.7, 10.3, 10.7], "range": [0.8, 0.7, 0.6], "range_without_RPBE": [0.5, 0.4, 0.3]}}, "backward": {"rev-vdW-DF2_zero_point_change_to_the_top_eV": 0.02, "rev-vdW-DF2_prefactor_over_the_top_at_300_°C_per_s": "5.3e+11", "log10_rate_constant_per_s": {"rev-vdW-DF2": [11.8, 11.8, 11.7], "r²SCAN+rVV10": [11.2, 11.3, 11.3], "optB88-vdW": [12.7, 12.5, 12.4], "RPBE": [9.8, 10.2, 10.4], "range": [2.9, 2.3, 2.0], "range_without_RPBE": [1.5, 1.2, 1.1]}}, "from_the_gas": {"about": "Of an ideal gas that is trapped at every collision, and then either leaves or takes this step, on 15 sites a nm².", "collisions_per_site_and_s_at_10_Pa": [6800.0, 6200.0, 5700.0], "log10_chance_per_collision": {"rev-vdW-DF2": [0.0, 0.0, 0.0], "r²SCAN+rVV10": [0.0, 0.0, 0.0], "optB88-vdW": [0.0, 0.0, 0.0], "RPBE": [-17.0, -15.3, -14.0], "range": [17.0, 15.3, 14.0], "range_without_RPBE": [0.0, 0.0, 0.0]}}}, "in_rev-vdW-DF2": {"apart": {"Al(Me-amd)(CH3)2*": "Al to 3 Co; N to 1 Co (×2)", "Al(CH3)2*": "Al to 3 Co; C to 1 Co", "Me-amd*": "N to 2 Co; N to 1 Co"}, "along_the_path": {"before": {"eV_against_the_top_on_the_structures_mesh": -0.28, "parting_Al1–N20_Å": 2.05, "bonded": "Al to 3 Co; N to 1 Co (×2)"}, "top": {"eV_against_the_top_on_the_structures_mesh": 0.0, "parting_Al1–N20_Å": 2.71, "bonded": "Al to 3 Co; N to 1 Co; N to 2 Co"}, "after": {"eV_against_the_top_on_the_structures_mesh": -0.01, "parting_Al1–N20_Å": 3.12, "bonded": "Al to 3 Co; N to 1 Co; N to 2 Co"}}, "at_the_top": {"bonds_to_the_slab_Å": {"Al1–Co(s)": [2.47, 2.59, 2.78], "N14–Co(s)": [1.96], "N20–Co(s)": [2.09, 2.29]}, "own_bonds_Å": {"Al1–C2": 1.99, "Al1–C6": 1.99, "C10–N14": 1.46, "N14–C15": 1.32, "C15–C16": 1.5, "C15–N20": 1.38, "N20–C21": 1.48}, "bader_charge_e": 0.03, "bader_charges_e": {"Al1": 2.0, "C2": -0.68, "C6": -0.68, "C10": 0.31, "N14": -1.12, "C15": 0.97, "C16": 0.01, "N20": -1.14, "C21": 0.29}, "work_function_eV": {"clean": 5.21, "with_it": 3.9}, "d_band_centre_of_the_bonded_atoms_when_clean_eV": -1.39, "moment_of_the_cell_μB": {"clean": 106.89, "with_it": 106.05}, "largest_move_of_a_slab_atom_Å": 0.16, "wavenumbers_cm-1": "90i 48 54 79 80 94 111 125 134 138 171 180 191 203 206 224 230 245 281 325 360 416 516 531 544 557 577 593 623 633 706 793 938 998 1009 1067 1077 1091 1117 1122 1146 1152 1303 1351 1368 1379 1383 1385 1388 1398 1402 1407 1424 1430 1449 1454 1506 2810 2882 2898 2900 2932 2935 2950 2967 2969 2971 2980 2991 2993 3000 3077", "structure_Å": "Al1 0.00 0.00 2.19; C2 1.44 0.89 3.24; H3 2.10 0.07 3.61; H4 2.08 1.61 2.71; H5 1.02 1.39 4.13; C6 -1.11 -1.18 3.36; H7 -0.56 -2.14 3.46; H8 -1.23 -0.76 4.37; H9 -2.10 -1.42 2.95; C10 0.88 4.41 2.80; H11 1.22 3.94 3.74; H12 0.39 5.37 3.04; H13 1.78 4.63 2.20; N14 0.01 3.53 2.03; C15 -1.03 2.97 2.63; C16 -1.45 3.32 4.03; H17 -1.37 2.45 4.70; H18 -0.84 4.13 4.44; H19 -2.50 3.65 4.03; N20 -1.76 2.04 1.93; C21 -2.95 1.51 2.63; H22 -2.69 1.05 3.60; H23 -3.39 0.69 2.03; H24 -3.72 2.28 2.78; Co(s) 0.13 -1.06 -0.03; Co(s) -1.13 1.13 0.15; Co(s) 1.37 1.07 0.02; Co(s) 0.19 3.30 0.10; Co(s) -2.37 3.21 0.06"}}, "notes": ["In RPBE the reactant lies above the free molecule at this structure, so that method's rates here mean little.", "No barrier was sought between the gas and its adsorbed state.", "In optB88-vdW the top lies below the reactants or the products, so the barrier is only the rise to the higher of those."], "run_times": ["a search for a fragment's poses with the learned potential PET-MAD (88 atoms): 825 s on 16 vCPUs (AMD EPYC).", "a search for a step's saddles with the learned potential PET-MAD (88 atoms): 1,394 s on 16 vCPUs (Intel Xeon).", "rev-vdW-DF2 search for a saddle and its ends in our DFT code, with the learned potential PET-MAD choosing the steps, 2 runs (88 atoms): 487 to 3,910 s each on 16 vCPUs (AMD EPYC).", "rev-vdW-DF2 relaxation of a slab in our DFT code (64 atoms): 82 s on 16 vCPUs (Intel Xeon).", "rev-vdW-DF2 single point on a slab in our DFT code, with a search for lower electronic states, 3 runs (64 to 88 atoms): 138 to 294 s each on 16 vCPUs (AMD EPYC, Intel Xeon).", "r²SCAN+rVV10 single point on a slab in our DFT code, with a search for lower electronic states, 2 runs (64 to 88 atoms): 241 to 444 s each on 16 vCPUs (AMD EPYC).", "optB88-vdW single point on a slab in our DFT code, with a search for lower electronic states, 2 runs (64 to 88 atoms): 228 to 277 s each on 16 vCPUs (Intel Xeon).", "RPBE single point on a slab in our DFT code, with a search for lower electronic states, 2 runs (64 to 88 atoms): 124 to 205 s each on 16 vCPUs (AMD EPYC).", "searches for saddles and their ends with a learned potential, and not DFT (88 atoms): 33 s on one shared H100.", "rev-vdW-DF2 relaxation of a held top in our DFT code, with the learned potential PET-MAD choosing the steps (88 atoms): 172 s on 16 vCPUs (AMD EPYC).", "rev-vdW-DF2 force constants of an adsorbate by finite differences in our DFT code, 4 runs (88 atoms): 520 to 1,388 s each on 16 vCPUs (AMD EPYC, Intel Xeon)."]}